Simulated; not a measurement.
{"material": "amorphous Ge₉Ag₅Te₆₆S₂₀", "nominal_atomic_percent": {"Ag": 5.0, "Ge": 9.0, "S": 20.0, "Te": 66.0}, "how_its_cells_were_made": "The learned potential PET-MAD-S 1.6 cooled 6 melts of about 100 atoms (starting temperature 1100 to 1400 K) at 12 to 15 K/ps, under 1 GPa and with its pressure corrected to DFT's, to 45% of their starting temperature, and then to 300 K in a few ps. VASP, in r²SCAN+rVV10 without spin, then relaxed each glass's atoms and volume at 0 K. The melts were cooled under a load, which was chosen to bring six trial glasses near their measured densities. So fast a quench leaves more disorder than a real glass has, and the composition may really crystallise or unmix.", "cells": 6, "density": {"method": "The volume that VASP's r²SCAN+rVV10 gave after the learned potential's quench.", "known_error": "It was about 4% under the measured density in 32 chalcogenide glasses and films.", "g_per_cm3": 5.33}, "thermal_conductivity": {"method": "Calculated by the harmonic theory of Allen and Feldman, in r²SCAN+rVV10 without spin, by our plane-wave PAW DFT code. That relaxed each cell's atoms again at its volume, to 0.003 eV/Å, and found its force constants by perturbation theory, at 420 eV and Γ. They were interpolated to 4×4×4 wavevectors. The long-ranged forces of the Born charges are left out in every cell, where the filled and empty levels at that k-point, which may be a defect's, lie within 0.5 eV, and the levels there are smeared by 0.05 eV. A mode's diffusivity sums its couplings to the others by the heat flux, and we gave that sum's delta function a Gaussian's standard deviation of 0.3 to 0.33 meV, which is four spacings of the lower half of the modes. The modes have Bose–Einstein statistics, and the structure is frozen at every temperature. Anharmonicity, the long free paths of sound waves, any electrons' heat and a film's interfaces are left out.", "known_error": "It usually reads low, and it failed its check on changes. For about 35 chalcogenide glasses and films at room temperature, it gave a median of about 0.75 of the measured value, and 0.6 to 1.15 for eight in ten. Most bulk selenides read about 0.7, as did Ge₂Sb₂Te₅, the best-measured film, while one laboratory's films and two Te-rich glasses mostly read high. It followed the changes among bulk Ge–Ga–Se glasses, but among like tellurides it did worse than assuming none. Other temperatures are unchecked, and many such glasses soften or crystallise below 600 K.", "numerical_tests": "In tests on about ten chalcogenide cells, another k-point moved the value at 300 K by up to 4%, and the recommended 500 eV by about 1% at most. Leaving out the Born charges' forces lowered it by 2 to 6%. VASP's force constants, with our own sum, gave 7% more in one cell. Twice the atoms moved GeSe₂'s by −1 ± 3%.", "cautions": ["Some of these results are doubtful; see the notes after them."], "at_300_k_w_per_m_k": 0.144, "its_standard_error_over_the_cells": 0.002, "by_cell_at_300_k_w_per_m_k": {"1": 0.145, "2": 0.134, "3": 0.143, "4": 0.147, "5": 0.147, "6": 0.15}, "thermal_diffusivity_at_300_k_mm2_per_s": 0.116, "by_temperature_w_per_m_k": {"100 K": 0.135, "150 K": 0.141, "200 K": 0.143, "250 K": 0.144, "300 K": 0.144, "400 K": 0.145, "500 K": 0.145, "600 K": 0.145}, "notes_on_the_results": {"cautions": ["In cells 2, 5 and 6, some interpolated modes away from Γ are imaginary, and are left out.", "In cells 2 and 5, halving or doubling the Gaussian changes the value at 300 K by 11 to 12%.", "In cells 2 and 5, halving or doubling the Gaussian changes the value at 100 K by 12 to 13%."]}}, "minimum_thermal_conductivity": {"method": "Cahill and Pohl's formula, for comparison, with the speeds of sound from Voigt's averages of VASP's r²SCAN+rVV10 elastic constants. For those a learned potential proposed how the ions follow a strain.", "known_error": "It reads high. For about 35 chalcogenides, the value at 300 K was a median 1.3 times the measured one, and 1.1 to 2.1 for eight in ten. Such cells' Young's moduli average about 14% under the measured ones, so the speeds are probably a little low.", "longitudinal_and_transverse_speeds_km_per_s": [2.39, 1.28], "at_300_k_w_per_m_k": 0.27, "at_high_temperature_w_per_m_k": 0.27}, "thermodynamics": {"method": "Our harmonic sums over the same r²SCAN+rVV10 modes of our DFT code, at constant volume.", "known_error": "They weren't checked against measurements. They leave out anharmonicity, expansion, the glass transition and the configurational entropy.", "heat_capacity_j_per_g_k": {"100 K": 0.186, "150 K": 0.21, "200 K": 0.223, "250 K": 0.229, "300 K": 0.233, "400 K": 0.237, "500 K": 0.239, "600 K": 0.24}, "vibrational_entropy_at_300_k_j_per_k_and_mole_of_atoms": 45.9, "zero_point_energy_mev_per_atom": 22.7}, "vibrations": {"method": "Our sums over the same harmonic r²SCAN+rVV10 modes and Allen–Feldman diffusivities of our DFT code, with the cells pooled. A participation ratio is 1 where all atoms share a mode's energy equally.", "known_error": "They weren't checked against measurements. In four cells of various glasses, VASP's wavenumbers agreed within about 5 cm⁻¹ (root mean square). So small a cell describes the lowest band poorly, and overstates a localised mode's participation ratio.", "columns": ["per cent of the modes", "their mean diffusivity in mm²/s", "per cent of the conductivity at 300 K", "their mean participation ratio at Γ"], "by_wavenumber_per_cm": {"0 to 50": [21.5, 0.275, 52.9, 0.41], "50 to 100": [30.7, 0.129, 35.1, 0.37], "100 to 150": [20.6, 0.051, 9.1, 0.23], "150 to 200": [12.4, 0.022, 2.3, 0.12], "200 to 250": [4.0, 0.007, 0.2, 0.04], "250 to 300": [2.1, 0.003, 0.1, 0.02], "300 to 350": [3.6, 0.003, 0.1, 0.04], "350 to 400": [4.2, 0.005, 0.2, 0.05], "400 to 450": [0.7, 0.002, 0.0, 0.04], "450 to 500": [0.2, 0.0, 0.0, 0.02]}}, "run_times": ["r²SCAN+rVV10 relaxation, perturbation theory and Allen–Feldman sums in our DFT code, 6 runs (98 to 102 atoms): 3,206 to 4,045 s each on 16 vCPUs (AMD EPYC)."]}